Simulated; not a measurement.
{"formula": "Sc2Fe17C2", "space_group": "C2/m", "property": "electric field gradients and quadrupole couplings", "method": {"name": "r²SCAN", "program": "dft", "known_error": "In our tests on 74 crystals, none a known magnet or with a U, 83 quadrupole couplings lay typically 10% from the measured ones, but small ones can be far off, and in four salts with nearly degenerate d orbitals Fe's Mössbauer splittings were mostly 1.6 to 3 times too large."}, "notes": ["The gradients are for atoms at rest. Vzz is the tensor's principal value of largest size. A coupling is the size of eQVzz/h, for the isotope's tabulated quadrupole moment Q (Stone, IAEA, INDC(NDS)-0833, 2021). A site's number counts its element's sites in the structure's order.", "The gradients are those of the magnetic state, whose order, uneven filling of the orbitals or slight distortion can give a site a gradient or an asymmetry that the structure's symmetry forbids. Where it makes a site's atoms differ, the largest is given. An NQR line leaves out the hyperfine field of that order, which would split it.", "The remaining notes are on the crystal's structure and ground state.", "r²SCAN puts the magnetic metals Cr, Fe and Co too low in energy beside many of their compounds, so one that has been made can seem unstable, most of all where that element is among its competing phases.", "r²SCAN can give a metal moments that are too large, or that the real one lacks, and can choose the wrong order."], "values": {"sites": {"Sc": {"Vzz_1e21_V_per_m2": 2.85, "asymmetry": 0.71, "Vzz_axis": "at 90° to its shortest bond (to C)", "isotope": "45Sc", "quadrupole_coupling_size_MHz": 15.2, "highest_NQR_line_MHz": 3.08}, "Fe1": {"Vzz_1e21_V_per_m2": 5.92, "asymmetry": 0.23}, "Fe2": {"Vzz_1e21_V_per_m2": 4.95, "asymmetry": 0.31}, "Fe3": {"Vzz_1e21_V_per_m2": 4.08, "asymmetry": 0.77}, "Fe4": {"Vzz_1e21_V_per_m2": 0.59, "asymmetry": 0.32}, "Fe5": {"Vzz_1e21_V_per_m2": -7.19, "asymmetry": 0.37}, "Fe6": {"Vzz_1e21_V_per_m2": 5.93, "asymmetry": 0.38}, "Fe7": {"Vzz_1e21_V_per_m2": 1.95, "asymmetry": 0.72}, "C": {"Vzz_1e21_V_per_m2": 0.75, "asymmetry": 0.68}}}, "structure": {"cell": {"a": 9.651, "b": 8.445, "c": 6.478, "beta": 98.93}, "sites": [["Sc", "4i", 0.3344, 0, 0.1603], ["Fe", "2a", 0, 0, 0], ["Fe", "4f", 0.25, 0.25, 0.5], ["Fe", "4h", 0, 0.3004, 0.5], ["Fe", "4i", 0.0975, 0, 0.4033], ["Fe", "4i", 0.3471, 0, 0.6486], ["Fe", "8j", 0.0967, 0.249, 0.1558], ["Fe", "8j", 0.1401, 0.1444, 0.7799], ["C", "4e", 0.25, 0.25, 0]], "relaxed_in": "r²SCAN", "starting_structure": "a guess, made by putting other elements into a known structure and scaling its cell"}, "ground_state": {"method": "r²SCAN", "program": "dft", "energy_above_hull_meV_per_atom": 90, "magnetic_order": "ferromagnetic"}, "notes_on_the_results": {"notes": ["At Fe1, Fe2, Fe3, Fe4, Fe5, Fe6, Fe7 and C, a coarser mesh of k-points may change the gradient by up to a quarter, or by 0.04 × 10²¹ V/m² where it is small."]}, "run_times": {"this_property": ["r²SCAN single point with electric field gradients, 2 runs (21 atoms, spin-polarised): 3.1 min (336 k-points) and 6.3 min (800 k-points) on 16 vCPUs (Intel Xeon)."]}}